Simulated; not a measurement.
{"formula": "CaScGe", "space_group": "P4/nmm", "property": "orbital make-up of the electronic states", "method": {"name": "r²SCAN, with Löwdin's projections of the states", "program": "our DFT code", "known_error": "In our tests on 61 crystals, our DFT code and VASP agreed within 0.05 eV on a centre and 1 point on a share nine times in ten, but another choice of orbitals often changes a share by 10 to 60% of itself, and typically moves a centre by 0.1 eV, or by 0.3 for an early metal's d and 0.7 for a metal's p."}, "notes": ["Our DFT code projects the states on free atoms' orbitals, made orthogonal by Löwdin's method, and our own script averages over energy, so counts and shares are approximate.", "A shell's centre is the mean energy of the middle 80% of its filled states, over all its element's atoms, and its marks are the means around their 10% and 90% points. Its count includes its share of the bonds, so a formally empty shell has one too.", "Energies are from the Fermi level, and states are counted down to −17 eV. A shell may have gaps between its marks, so its centre is a mean and needn't be a level. Weight in a distant band can pull a mark far out, and the centre too.", "Densities of states are of both spins, and are converged to about 5%, except beside narrow peaks and in dips. Those at the Fermi level are averaged over about 0.1 eV, so beside a steep edge they take in its tail.", "The rest of the states lies in shells that aren't named, such as most elements' outer s, or in no orbital, as between the atoms. Most metals' empty p shells aren't projected on, so their neighbours' counts and shares take in part of that weight.", "The empty d shell of Ca is projected on for the shares, and not for the counts.", "The d shells of Ca and Sc are wide enough to take in part of the neighbours' states, so their weight in the filled states and at the Fermi level can be too high.", "The remaining notes are on the crystal's structure and ground state.", "r²SCAN can give a metal moments that are too large, or that the real one lacks, and can choose the wrong order."], "values": {"filled_shells": {"Sc 3d": {"electrons_per_atom": 1.9, "centre_eV": -1.55, "lower_mark_eV": -4.7, "upper_mark_eV": -0.3}, "Ge 4s": {"electrons_per_atom": 1.6, "centre_eV": -8.3, "lower_mark_eV": -8.7, "upper_mark_eV": -6.8}, "Ge 4p": {"electrons_per_atom": 4.0, "centre_eV": -2.01, "lower_mark_eV": -3.4, "upper_mark_eV": -1.0}}, "states_at_the_fermi_level_per_eV_per_atom": 0.14, "mean_states_per_eV_per_atom_in_ranges_from_the_fermi_level": {"−1.5 to 0 eV": 0.51, "−0.3 to 0 eV": 0.21, "0 to 0.3 eV": 0.29, "0 to 1.5 eV": 0.79}, "shares_at_the_fermi_level_percent": {"Sc 3d": 63, "Ca 3d": 20, "Ge 4p": 9, "the rest": 8}, "states_at_the_fermi_level_per_eV_per_atom_of_its_element": {"Ca 3d": 0.081, "Sc 3d": 0.26, "Ge 4s": 0.0, "Ge 4p": 0.036}}, "structure": {"origin_choice": 2, "cell": {"a": 4.432, "c": 7.6}, "sites": [["Ca", "2c", 0.25, 0.25, 0.3557], ["Sc", "2a", 0.75, 0.25, 0], ["Ge", "2c", 0.25, 0.25, 0.766]], "relaxed_in": "r²SCAN", "starting_structure": "a calculated one from the Alexandria database"}, "ground_state": {"method": "r²SCAN", "program": "our DFT code", "energy_above_hull_meV_per_atom": 38, "magnetic_order": "ferromagnetic"}, "notes_on_the_results": {"notes": ["Within 1.5 eV of the Fermi level the density of states, per eV and atom and averaged over about 0.1 eV, is highest (1.28) at +0.65 eV. Within 1.5 eV of the Fermi level it is lowest (0.13) at +0.05 eV."]}, "run_times": {"this_property": ["Our DFT code, r²SCAN single point with density of states, 2 runs (6 atoms, 320 k-points, 2,025-point k-mesh for the density of states, spin-polarised): 19 to 22 s each on 16 vCPUs (AMD EPYC).", "Of these, the runs added for the analysis of the shells (methods run: r²SCAN) used 5.1 vCPU-minutes.", "Of these, the runs added for the analysis of the Fermi level (methods run: r²SCAN) used 5.9 vCPU-minutes.", "A calculation may also rest on runs that weren't added for it."]}}